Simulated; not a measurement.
{"material": "amorphous Al₆₂Ta₂₃Mg₁₅ oxide", "family": "amorphous high-κ oxides", "design": {"base": "Al", "second": "Mg", "second_percent": 15, "third": "Ta", "third_percent": 23, "fourth": null, "fourth_percent": 0, "nitrogen": 0}, "nominal_atomic_percent": {"Al": 23.35, "Mg": 5.65, "O": 62.34, "Ta": 8.66}, "method": "One cell of this glass, which learned potentials quenched from the melt and DFT then relaxed. One cell's values scatter about the glass's. Springs kept the hot anions from pairing. So fast a quench leaves more disorder than a real glass has, and the composition may really crystallise or unmix. VASP then calculated the cells in r²SCAN+rVV10 at one k-point, without spin. A cell counts as relaxed if no force is over 0.15 eV/Å. A learned potential proposes how the ions follow a strain or a field, and directions in which it slides are pinned. That can leave one cell's modulus a fifth too high. The moduli are Voigt's averages, an upper bound. Neighbours are counted within 1.32 times the cation's usual distance to its three nearest anions, and their means are over the cations. The mean bond length averages each kind of bond's median. The formation energy is from the elements' crystals and molecules, whose runs had their own cutoff and k-meshes, with no correction. The electrons' responses are plain r²SCAN's. The spectrum is of independent electrons on a finer mesh, with the empty bands raised by HSE06's shift. Tauc's line is fitted where α is 30,000 to 200,000 per cm, and no gap is given where it ends well below the cells' lowest transitions. The index is at 633 nm, from ε∞ in a finite field, with that spectrum's dispersion.", "check_against_measurements": {"summary": "Against measurements on dense films and bulk glasses of oxides and oxynitrides, this method's mean error, and its root-mean-square error in a change, were: density 1% low and 5% (45 cases); Young's modulus 18% low and 21% (29 cases); index 1% high and 3% (34 cases); dielectric constant κ 3% low and 37% (76 cases); Tauc gap 13% low and 23% (31 cases, and 1 with no value). Over amorphous materials of all sorts, they were 1% high and 2% for 50 bond lengths, and 1% high and 13% for 53 coordination numbers. No formation energy or thermal conductivity was compared.", "properties": {"density": {"bar": "met", "least_change_taken_as_resolved": "12%"}, "Young's modulus": {"bar": "missed, with an error in a change of 21% (23% among films), against a bar of 11% and 64% for predicting no change", "least_change_taken_as_resolved": "26%"}, "refractive index": {"bar": "missed, with an error in a change of 4.1% among films, against a bar of 3.5% and 19% for predicting no change", "least_change_taken_as_resolved": "7%"}, "dielectric constant κ": {"bar": "missed, with an error in a change of 37% (45% among films), against a bar of 15% and 90% for predicting no change", "least_change_taken_as_resolved": "57%"}, "Tauc gap": {"bar": "missed, with an error in a change of 23%, against a bar of 9% and 39% for predicting no change", "least_change_taken_as_resolved": "26%"}, "mean bond length": {"bar": "missed, with an error in a change of 2.7% among films, against a bar of 2% and 22% for predicting no change", "least_change_taken_as_resolved": "4%"}, "mean coordination number": {"bar": "missed, with an error in a change of 13% (15% among films), against a bar of 10% and 69% for predicting no change", "least_change_taken_as_resolved": "17%"}}}, "atoms_in_the_cell": {"Al": 23, "Mg": 5, "O": 62, "Ta": 9}, "density_g_per_cm3": 4.816, "youngs_modulus_gpa": 128.327, "mean_coordination": 4.919, "mean_bond_length_angstrom": 1.89, "formation_energy_ev_per_atom": -3.129, "static_dielectric_constant": 10.508, "refractive_index": 1.802, "tauc_gap_ev": 5.188, "bulk_modulus_gpa": 107.752, "shear_modulus_gpa": 49.299, "electronic_dielectric_constant": 3.167, "hse06_gap_between_levels_at_gamma_ev": 5.176, "failures": [], "structure_from_the_learned_potential": {"cubic_cell_side_angstrom": 10.54, "positions_angstrom": {"Al": [[2.856, 5.196, 1.336], [8.53, 10.239, 3.248], [1.209, 3.576, 2.941], [6.384, 7.985, 1.932], [8.296, 4.152, 6.862], [9.211, 6.773, 5.46], [5.272, 10.017, 10.054], [4.113, 1.091, 7.244], [6.444, 8.373, 4.878], [6.317, 10.013, 7.413], [0.219, 4.762, 8.441], [4.395, 6.541, 3.726], [8.7, 2.817, 2.908], [9.262, 7.01, 8.556], [0.115, 3.31, 5.462], [0.507, 0.087, 5.548], [8.856, 9.534, 6.653], [0.718, 9.699, 1.375], [1.229, 7.867, 3.882], [7.328, 5.625, 3.916], [5.696, 7.35, 9.526], [6.572, 4.335, 8.86], [2.614, 2.626, 4.954]], "Mg": [[0.368, 6.626, 1.025], [1.741, 5.704, 5.753], [6.985, 1.676, 9.457], [1.622, 10.499, 8.657], [9.228, 1.591, 7.826]], "O": [[4.844, 8.197, 5.811], [8.494, 5.133, 5.323], [9.227, 2.728, 6.269], [4.103, 5.566, 2.386], [6.59, 5.003, 7.118], [2.863, 2.585, 3.228], [0.259, 6.755, 4.777], [7.197, 8.842, 6.387], [7.786, 1.408, 3.329], [1.233, 0.501, 0.055], [9.74, 0.123, 1.86], [2.482, 8.864, 9.297], [10.52, 10.457, 7.242], [9.406, 7.781, 6.942], [0.699, 8.143, 2.295], [1.576, 9.324, 4.932], [7.694, 4.237, 2.838], [8.983, 5.271, 8.165], [1.192, 1.699, 5.449], [5.663, 5.521, 4.607], [2.096, 4.784, 8.718], [1.249, 5.033, 2.026], [8.202, 8.143, 9.479], [9.212, 0.78, 9.819], [2.771, 1.763, 8.483], [5.426, 7.949, 3.392], [1.243, 2.381, 1.547], [6.939, 6.312, 2.037], [1.651, 4.075, 4.652], [2.307, 6.567, 0.379], [6.735, 3.484, 10.49], [9.06, 2.934, 1.178], [4.212, 6.558, 8.995], [7.912, 8.967, 1.894], [6.672, 5.868, 9.852], [2.853, 7.245, 4.372], [9.471, 10.066, 4.86], [5.59, 8.885, 8.62], [3.871, 2.532, 6.148], [5.488, 8.344, 0.475], [7.638, 3.02, 8.186], [6.9, 0.047, 10.524], [4.908, 3.728, 8.31], [2.111, 10.339, 2.397], [3.333, 3.627, 0.44], [9.253, 5.635, 0.526], [2.209, 7.295, 7.047], [10.189, 3.093, 3.702], [5.415, 0.411, 6.012], [4.114, 0.519, 0.428], [10.355, 8.828, 0.081], [7.915, 0.201, 7.636], [4.673, 0.967, 3.061], [0.385, 6.534, 9.058], [7.855, 7.303, 4.388], [5.341, 0.762, 8.515], [3.635, 5.17, 6.13], [3.017, 10.23, 6.954], [6.136, 2.901, 4.973], [6.9, 9.92, 4.071], [0.485, 4.531, 6.736], [0.097, 3.1, 9.298]], "Ta": [[2.423, 7.076, 9.109], [3.001, 1.222, 1.757], [10.409, 1.969, 0.23], [8.594, 9.568, 0.139], [6.015, 1.111, 4.293], [5.167, 4.251, 6.082], [7.657, 4.896, 0.93], [3.259, 3.438, 9.136], [3.081, 8.568, 6.032]]}}, "structure_relaxed_by_dft": {"cubic_cell_side_angstrom": 10.506, "positions_angstrom": {"Al": [[2.88, 5.142, 1.349], [8.491, 10.181, 3.238], [1.189, 3.561, 2.931], [6.348, 7.943, 1.927], [8.282, 4.163, 6.863], [9.194, 6.774, 5.46], [5.214, 9.982, 10.012], [4.066, 1.079, 7.215], [6.418, 8.329, 4.876], [6.284, 9.98, 7.387], [0.246, 4.774, 8.43], [4.388, 6.485, 3.755], [8.653, 2.801, 2.91], [9.254, 7.009, 8.572], [0.103, 3.309, 5.45], [0.51, 0.088, 5.521], [8.828, 9.504, 6.645], [0.718, 9.669, 1.311], [1.222, 7.854, 3.816], [7.333, 5.621, 3.905], [5.744, 7.341, 9.475], [6.525, 4.312, 8.856], [2.606, 2.646, 4.941]], "Mg": [[0.406, 6.569, 0.954], [1.723, 5.699, 5.72], [6.943, 1.67, 9.433], [1.598, 10.436, 8.606], [9.175, 1.589, 7.796]], "O": [[4.827, 8.144, 5.805], [8.486, 5.134, 5.323], [9.181, 2.723, 6.248], [4.111, 5.473, 2.434], [6.574, 4.999, 7.121], [2.869, 2.613, 3.217], [0.26, 6.76, 4.743], [7.175, 8.799, 6.381], [7.75, 1.384, 3.306], [1.194, 0.506, 0.013], [9.693, 0.103, 1.83], [2.547, 8.852, 9.285], [10.478, 10.425, 7.214], [9.403, 7.769, 6.95], [0.71, 8.103, 2.212], [1.564, 9.298, 4.877], [7.645, 4.209, 2.862], [8.984, 5.282, 8.152], [1.191, 1.701, 5.424], [5.689, 5.52, 4.618], [2.131, 4.79, 8.666], [1.249, 4.994, 1.978], [8.112, 8.094, 9.464], [9.137, 0.823, 9.784], [2.721, 1.739, 8.426], [5.398, 7.903, 3.388], [1.215, 2.336, 1.578], [6.935, 6.286, 2.053], [1.62, 4.078, 4.627], [2.399, 6.527, 0.384], [6.663, 3.449, 10.481], [9.005, 2.945, 1.182], [4.27, 6.543, 8.893], [7.868, 8.935, 1.897], [6.66, 5.833, 9.843], [2.836, 7.223, 4.337], [9.434, 10.026, 4.844], [5.568, 8.87, 8.586], [3.86, 2.526, 6.131], [5.456, 8.305, 0.471], [7.625, 3.023, 8.188], [6.844, 0.044, 10.493], [4.877, 3.715, 8.284], [2.093, 10.304, 2.354], [3.329, 3.57, 0.456], [9.22, 5.617, 0.535], [2.181, 7.268, 7.037], [10.139, 3.082, 3.695], [5.38, 0.392, 5.992], [4.094, 0.55, 0.406], [10.307, 8.837, 10.494], [7.878, 0.202, 7.622], [4.636, 0.942, 3.056], [0.414, 6.52, 9.101], [7.851, 7.3, 4.376], [5.302, 0.778, 8.478], [3.619, 5.16, 6.034], [2.973, 10.189, 6.915], [6.129, 2.9, 4.966], [6.864, 9.879, 4.071], [0.489, 4.521, 6.724], [0.139, 3.14, 9.301]], "Ta": [[2.486, 7.054, 9.08], [3.011, 1.235, 1.77], [10.367, 1.973, 0.23], [8.535, 9.555, 0.138], [5.991, 1.1, 4.285], [5.165, 4.238, 6.07], [7.632, 4.853, 0.942], [3.229, 3.394, 9.11], [3.057, 8.523, 5.986]]}}, "run_times": ["melt and quench on the learned potential PET-MAD-S 1.6 (with VASP's single points, to correct its pressure), 6 runs (99 to 101 atoms): 6,150 to 7,235 s each on 4 vCPUs (AMD EPYC).", "r²SCAN+rVV10 relaxation in VASP, 6 runs (99 to 101 atoms): 207 to 767 s each on 16 vCPUs (AMD EPYC).", "r²SCAN response to a field in VASP, 4 runs (99 to 101 atoms): 663 to 1,522 s each on 16 vCPUs (AMD EPYC, Intel Xeon).", "r²SCAN+rVV10 force constants in VASP, 4 runs (99 to 101 atoms): 544 to 740 s each on 16 vCPUs (AMD EPYC).", "r²SCAN+rVV10 elastic constants in VASP, 6 runs (99 to 101 atoms): 588 to 975 s each on 16 vCPUs (AMD EPYC, Intel Xeon).", "HSE06 levels in VASP, 4 runs (99 to 101 atoms): 98 to 183 s each on 16 vCPUs (AMD EPYC).", "r²SCAN optical spectrum in VASP, 4 runs (99 to 101 atoms): 431 to 811 s each on 16 vCPUs (AMD EPYC, Intel Xeon)."]}